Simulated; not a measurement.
{"formula": "Li13P4N10Br3", "space_group": "Fm-3m", "property": "phonon spectrum", "method": {"name": "harmonic phonons by finite displacements in r²SCAN", "program": "Our DFT code for the forces and phonopy 4.13 for the interpolation, with our own scripts for the force constants and sums", "known_error": "In our tests of r²SCAN, 11 of 136 crystals with a measured structure had an imaginary mode, and in 7 crystals whose lowest mode was at 20i to 73i cm⁻¹, VASP's lay within 9 cm⁻¹ of it."}, "notes": ["The force constants are from frozen waves at 2 distinct wavevectors, on a superlattice that is at least 13 Å across.", "The LO–TO splitting is from Born charges and ε∞ found by perturbation theory in our DFT code with r²SCAN.", "The zone's boundary is listed only where a wave doubles the cell.", "The dispersion's lines are in the reciprocal axes of the conventional cell, and run from Γ up to the wave that doubles the primitive cell. A point with * is interpolated, which is least sure for the lowest branches, and can make a real mode imaginary. At ζ = 0 the longitudinal modes have their shift for that direction. Only the lowest and the highest modes are listed, and … stands for the rest.", "A negative frequency is an imaginary one.", "The remaining notes are on the crystal's structure and ground state.", "The gap in r²SCAN is typically 20 to 30% too narrow, by our tests."], "caution": "Some of these results are doubtful; see the notes after them.", "structure": {"cell": {"a": 13.992}, "sites": [["Li", "24e", 0.1417, 0, 0], ["Li", "32f", 0.3666, 0.3666, 0.3666], ["Li", "48h", 0, 0.1821, 0.1821], ["P", "32f", 0.1779, 0.1779, 0.1779], ["N", "32f", 0.1131, 0.1131, 0.1131], ["N", "48g", 0.1144, 0.25, 0.25], ["Br", "24e", 0.3154, 0, 0]], "relaxed_in": "r²SCAN", "starting_structure": "a measured one from the Crystallography Open Database"}, "values": {"has_imaginary_modes": true, "most_imaginary_frequency_cm-1": -62, "most_imaginary_at": "Γ", "highest_frequency_cm-1": 1162, "optical_frequencies_at_gamma_cm-1": [-62, -62, -62, 64, 64, 64, 79, 79, 79, 92, 92, 92, 95, 95, 102, 102, 102, 113, 113, 113, 124, 124, 124, 144, 164, 164, 164, 165, 165, 165, 167, 167, 167, 177, 177, 177, 180, 180, 183, 210, 210, 210, 220, 220, 220, 221, 221, 225, 225, 225, 233, 233, 233, 259, 259, 259, 263, 263, 263, 267, 267, 267, 276, 276, 276, 283, 284, 284, 294, 294, 294, 305, 305, 316, 316, 316, 329, 329, 329, 336, 368, 368, 368, 376, 376, 376, 384, 384, 384, 386, 386, 391, 391, 393, 393, 393, 409, 409, 409, 412, 412, 424, 424, 424, 429, 435, 435, 444, 444, 444, 461, 461, 461, 470, 476, 476, 476, 478, 478, 478, 489, 489, 519, 519, 519, 529, 529, 529, 531, 545, 545, 545, 546, 546, 560, 560, 560, 575, 638, 639, 639, 639, 644, 644, 644, 746, 746, 746, 784, 784, 784, 791, 796, 804, 804, 845, 845, 845, 848, 848, 848, 854, 854, 968, 968, 968, 979, 979, 979, 1069, 1069, 1069, 1098, 1098, 1098, 1109, 1162], "frequencies_at_zone_boundary_cm-1": {"X": [-59, 35, 35, 64, 64, 65, 65, 67, 67, 77, 80, 83, 83, 83, 86, 88, 88, 93, 106, 109, 113, 113, 120, 120, 126, 126, 127, 127, 134, 144, 151, 155, 155, 169, 177, 177, 177, 190, 212, 215, 215, 216, 216, 216, 218, 218, 220, 227, 227, 228, 228, 230, 231, 231, 234, 244, 244, 246, 247, 247, 247, 256, 258, 261, 261, 270, 272, 272, 281, 298, 298, 299, 301, 303, 309, 311, 311, 326, 326, 332, 335, 338, 343, 343, 348, 348, 355, 356, 374, 381, 384, 384, 390, 391, 396, 396, 397, 408, 408, 415, 415, 418, 418, 420, 421, 423, 431, 432, 432, 440, 443, 447, 448, 448, 450, 461, 466, 466, 469, 475, 485, 499, 499, 500, 503, 510, 520, 520, 522, 522, 529, 538, 544, 546, 550, 554, 554, 558, 558, 564, 628, 638, 638, 640, 641, 643, 643, 643, 744, 745, 745, 789, 789, 791, 793, 798, 803, 828, 834, 845, 847, 847, 847, 847, 847, 849, 957, 968, 968, 985, 985, 1004, 1049, 1067, 1067, 1097, 1097, 1122, 1139, 1158]}, "dispersion_cm-1": {"(ζ, 0, 0)": {"ζ = 0": [-62, -62, -62, 0, 0, 0, 64, 64, 64, 79, 79, 79, 92, 92, 95, 95, 102, 102, 102, 103, 113, 113, 113, 124, 124, 124, 144, 164, 164, 164, 165, 165, 167, 167, 167, 177, 177, 177, "…", 1069, 1069, 1069, 1098, 1098, 1109, 1133, 1162], "ζ = 1/2*": [-60, -40, -40, 37, 37, 60, 60, 72, 72, 78, 78, 80, 89, 89, 94, 99, 102, 102, 102, 106, 106, 117, "…", 1068, 1068, 1098, 1098, 1117, 1136, 1160], "ζ = 1": [-59, 35, 35, 64, 64, 65, 65, 67, 67, 77, 80, 83, 83, 83, 86, 88, 88, 93, 106, 109, 113, 113, 120, "…", 1067, 1067, 1097, 1097, 1122, 1139, 1158]}, "(ζ, ζ, 0)": {"ζ = 0": [-62, -62, -62, 0, 0, 0, 64, 64, 64, 79, 79, 79, 92, 92, 95, 95, 102, 102, 102, 103, 113, 113, 113, 124, 124, 124, 144, 164, 164, 164, 165, 165, 167, 167, 167, 177, 177, 177, "…", 1069, 1069, 1069, 1098, 1098, 1109, 1133, 1162], "ζ = 1/2*": [-50, -35, -23, 49, 51, 58, 64, 70, 75, 84, 85, 87, 88, 90, 90, "…", 1086, 1097, 1126, 1132, 1158], "ζ = 1": [-59, 35, 35, 64, 64, 65, 65, 67, 67, 77, 80, 83, 83, 83, 86, 88, 88, 93, 106, 109, 113, 113, 120, "…", 1067, 1067, 1097, 1097, 1122, 1139, 1158]}, "(ζ, ζ, ζ)": {"ζ = 0": [-62, -62, -62, 0, 0, 0, 64, 64, 64, 79, 79, 79, 92, 92, 95, 95, 102, 102, 102, 103, 113, 113, 113, 124, 124, 124, 144, 164, 164, 164, 165, 165, 167, 167, 167, 177, 177, 177, "…", 1069, 1069, 1069, 1098, 1098, 1109, 1133, 1162], "ζ = 1/4*": [-60, -48, -48, 44, 44, 50, 60, 67, 67, 81, 81, 83, 89, 89, 95, 98, 98, 104, 104, 104, 111, 118, 118, "…", 1068, 1068, 1098, 1098, 1114, 1133, 1161], "ζ = 1/2*": [-56, -14, -14, 32, 58, 58, 73, 73, 81, 81, 82, 87, 88, 88, 93, 93, 95, 102, 114, 114, 116, 116, 123, "…", 1068, 1068, 1097, 1097, 1114, 1136, 1158]}}, "density_of_states": {"bin_width_cm-1": 100, "percent_of_modes": [8, 12, 19, 13, 15, 9, 4, 4, 6, 3, 3, 2], "percent_imaginary": 1.3}, "mean_frequency_cm-1": null, "zero_point_energy_meV_per_atom": null, "vibrational_entropy_J_per_K_mol_atoms": null, "isochoric_heat_capacity_J_per_K_mol_atoms": null}, "ground_state": {"method": "r²SCAN", "program": "our DFT code", "energy_above_hull_meV_per_atom": 0, "magnetic_order": "none"}, "notes_on_the_results": {"notes": ["There are imaginary modes at 2 of the 2 wavevectors that were calculated. The lowest calculated mode is 62i cm⁻¹ at Γ. It has 71% of its kinetic energy on Li and 27% on Br. Li moves furthest. So the crystal would distort at 0 K, unless zero-point motion prevents it. Heat can make such a structure stable, which harmonic phonons can't show.", "The optical frequencies at Γ are without the shift of the longitudinal modes, which takes none above the highest.", "The sums over the modes don't count as values, since they need every mode to be real. With every imaginary mode, which is 1.3% of all, taken as a real one of the same size, the sums over the zone give a mean frequency of 423 cm⁻¹, a zero-point energy of 78.7 meV per atom, and at 298 K an entropy of 18.3 and a heat capacity of 17.6 J/(K·mol of atoms). The lowest gap in the spectrum runs from 575 to 601 cm⁻¹."]}, "run_times": {"this_property": ["Our DFT code, r²SCAN single point (60 atoms, 16 k-points): 19 s on 4 vCPUs (AMD EPYC).", "Our DFT code, r²SCAN single point, 30 runs: from 8 s (60 atoms, 16 k-points) to 32 s (120 atoms, 8 k-points) on 16 vCPUs (AMD EPYC), summing to 10 min.", "Our DFT code, r²SCAN DFPT permittivity and Born charges with their ground state (60 atoms, 16 k-points, further k-points of its own for the field's response): 41 s on 4 vCPUs (Intel Xeon 6975P-C).", "phonopy, phonon spectrum and thermal properties from given force constants (60 atoms): 13 s on 4 vCPUs (AMD EPYC).", "phonopy, phonon density of states from given force constants (60 atoms): 5 s on 4 vCPUs (AMD EPYC).", "phonopy, phonon dispersion from given force constants (60 atoms): 3 s on 4 vCPUs (AMD EPYC).", "Together these used 2.8 vCPU-hours."]}}